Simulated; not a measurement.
{"formula": "NaPrTiO4", "space_group": "P4/nmm", "property": "vacancy", "of": {"defect": "O vacancy", "site": ["O", "4f", 0.75, 0.25, 0.262], "charge": 0}, "method": {"name": "r²SCAN supercell, relaxed in a fixed cell", "program": "our DFT code", "known_error": "In 25 pure metals the vacancy's energy was 0.3 eV from the measured one on average and up to 1.1 eV off, and O's in twelve oxides 0.8 eV and up to 1.9; no alloy or metallic compound was checked, and of magnetic compounds only two oxides, whose O vacancies were 0.3 and 0.9 eV too high."}, "notes": ["It is in a supercell of 112 atoms that repeats every 10.6 Å.", "The 4f electrons of Pr are held in the core, so a vacancy's electrons or holes can't change their number here. If they do in the real crystal, the vacancy takes less energy.", "In the compound the chemical potential of O is at most its element's, and wherever it is lower, the vacancy costs less by as much.", "Only the neutral defect was calculated, though in a crystal with a gap a charged one may cost less.", "An element's sites are numbered in the order in which the structure lists them.", "The remaining notes are on the crystal's structure and ground state.", "Pr is calculated as trivalent, with its 4f electrons held in the core, so their moment and levels are left out. Its PAW file is pslibrary's, regenerated with an added f projector that was set by agreement with VASP.", "Pr's filled 4f level can really lie above the anions' bands, and narrow the gap greatly.", "The gap in r²SCAN is usually too narrow, unless a real 4f level lies inside it."], "values": {"formation_energy_with_its_atom_put_in_its_element_eV": 6.01, "the_same_with_no_atom_moved_eV": 6.14, "element_as": "O₂ molecules", "change_of_net_moment_without_4f_moments_muB": 0.0}, "structure": {"origin_choice": 2, "cell": {"a": 3.734, "c": 13.087}, "sites": [["Na", "2c", 0.25, 0.25, 0.0826], ["Pr", "2c", 0.25, 0.25, 0.3903], ["Ti", "2c", 0.25, 0.25, 0.7749], ["O", "2c", 0.25, 0.25, 0.5715], ["O", "2c", 0.25, 0.25, 0.9081], ["O", "4f", 0.75, 0.25, 0.262]], "relaxed_in": "r²SCAN", "starting_structure": "a calculated one from the Materials Project"}, "ground_state": {"method": "r²SCAN", "program": "our DFT code", "energy_above_hull_meV_per_atom": 0, "magnetic_order_without_4f_moments": "none"}, "notes_on_the_results": {"notes": ["Of the sites that DFT relaxed, the cheapest is O3.", "Relaxing moves the nearest atoms: 2 Ti by 0.02 Å inwards.", "The crystal's gap in r²SCAN is 3.03 eV, and the vacancy leaves 2.0 electrons in it, about 2.5 eV above the valence band.", "A learned potential (PET-OMat) gave DFT its first guesses, and found no other low minimum by pushing the atoms around this vacancy. Also relaxed: O1, 0.28 eV higher (its largest move is Pr's 0.06 Å and its highest filled level lies about 2.9 eV above the valence band); O2 from its first guess, 0.39 eV higher (its largest move is Ti's 0.75 Å, its shortest new contact is O–Ti at 1.85 Å and its highest filled level lies about 3.3 eV above the valence band); O2 from the undistorted crystal, 0.43 eV higher (its largest move is Na's 0.14 Å and its highest filled level lies about 2.8 eV above the valence band); O2 from a pushed guess, 0.45 eV higher."]}, "run_times": {"this_property": ["The learned potential PET-OMat, relaxations of a supercell with a vacancy (111 atoms, 3 defect positions): 2.0 min on 16 vCPUs (Intel Xeon).", "Our DFT code, r²SCAN relaxation in a fixed cell, 8 runs (4 k-points): from 30 s (111 atoms, 7 steps) to 68 s (111 atoms, spin-polarised, 5 steps) on 16 vCPUs (Intel Xeon), summing to 6.5 min.", "Our DFT code, r²SCAN single point, 14 runs (111 atoms): from 21 s (4 k-points) to 94 s (4 k-points, spin-polarised) on 16 vCPUs (Intel Xeon), summing to 12 min.", "Our DFT code, r²SCAN single point, 3 runs: from 6 s (14 atoms, 32 k-points) to 63 s (111 atoms, 4 k-points) on 4 vCPUs (Intel Xeon), summing to 80 s.", "Together these used 5.5 vCPU-hours.", "Its runs, timed or not, include those on the perfect crystal, but not any shared ones behind its element's energy."]}}